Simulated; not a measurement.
{"formula": "LaNi2GaP", "space_group": "P4/nmm", "property": "plasma frequency and Fermi velocity", "method": {"name": "r²SCAN", "program": "The DFT code and BoltzTraP2 26.3.1", "known_error": "In our tests on 28 metals, its plasma frequencies missed the measured ones by 13% in the median and were mostly too high, most of all in the magnets Fe and FeSn, at 1.7 and 2.6 times the measured."}, "notes": ["BoltzTraP2 interpolated the bands from 780 irreducible k-points. The sums over the Fermi surface are at 300 K, without spin–orbit coupling. The plasma frequency is Drude's, unscreened. All electrons are taken to have one mean free path λ, which isn't calculated. Correlations that make electrons heavier are left out."], "values": {"plasma_frequency_eV": 4.32, "rms_fermi_velocity_1e5_m_per_s": 4.55, "resistivity_times_mean_free_path_1e-16_ohm_m2": 12.7, "lowest_plasma_frequency_eV": 3.65, "highest_plasma_frequency_eV": 4.62, "resistivity_times_mean_free_path_along_best_axis_1e-16_ohm_m2": 11.1, "resistivity_times_mean_free_path_along_worst_axis_1e-16_ohm_m2": 17.8}, "structure": {"origin_choice": 2, "cell": {"a": 4.078, "c": 9.692}, "sites": [["La", "2c", 0.25, 0.25, 0.238], ["Ni", "2a", 0.75, 0.25, 0], ["Ni", "2c", 0.25, 0.25, 0.6429], ["Ga", "2b", 0.75, 0.25, 0.5], ["P", "2c", 0.25, 0.25, 0.8766]], "relaxed_in": "r²SCAN", "starting_structure": "a calculated one from the Open Quantum Materials Database"}, "ground_state": {"method": "r²SCAN", "program": "dft", "energy_above_hull_meV_per_atom": 41, "magnetic_order": "none"}, "notes_on_the_results": {"notes": ["The plasma frequency is 4.62 eV in the ab plane and 3.65 along c, with a root mean square of 4.32. On their own k-mesh, these sums have 0.56 states per eV and atom at the Fermi level.", "The resistivity times λ is 11.1 × 10⁻¹⁶ Ω m² in the ab plane and 17.8 along c, with a harmonic mean of 12.7."]}, "run_times": {"this_property": ["r²SCAN single point with band energies (10 atoms, 294 k-points, bands at 56 k-points): 16 s on 4 vCPUs (AMD EPYC).", "r²SCAN single point with band energies, 6 runs (10 atoms, 294 k-points): from 10 s (bands at 135 k-points) to 17 s (bands at 780 k-points) on 16 vCPUs (AMD EPYC), summing to 86 s.", "BoltzTraP2, band interpolation and Boltzmann transport, 4 runs (10 atoms, 8 bands): from 5 s (56 irreducible k-points) to 9 s (780 irreducible k-points) on 4 vCPUs (AMD EPYC), summing to 25 s.", "Together these used 26 vCPU-minutes."]}}